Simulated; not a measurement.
{"formula": "VS", "space_group": "P6_3/mmc", "property": "magnetic ground state among collinear orders", "method": {"name": "r²SCAN", "program": "dft", "known_error": "On insulators without a U in our tests, it told rightly whether a magnet has a net moment or is an antiferromagnet in 124 of 135, missed measured ordered moments by 0.4 μB on average, and gave an order to 9 of 22 that really have none. Its competing phases and elements may have used one too. Put on one zero, their energies agreed within 0.13 meV per atom in nine of ten, but about one magnetic run in fifty ended in another state."}, "notes": ["The moments are spins alone, and a site's is that within a sphere whose radius is about 0.4 of its atom's shortest bond."], "caution": "Some of these results are doubtful; see the notes after them.", "structure": {"cell": {"a": 3.518, "c": 5.848}, "sites": [["V", "2a", 0, 0, 0], ["S", "2c", "1/3", "2/3", 0.25]], "relaxed_in": "r²SCAN", "starting_structure": "a calculated one from the Materials Project"}, "values": {"magnetic_order": "antiferromagnetic", "kind_of_order_is_decided_in_this_method": true, "net_moment_μB_per_formula_unit": 0.0, "site_moments_μB": {"V": [2.22, -2.22]}, "list_of_orders": [{"order": "the ground state's order (spins opposed in all of the V–V pairs at 2.92 Å, 2/3 at 3.52 Å, 1/3 at 4.57 Å and 1/3 at 6.09 Å)", "energy_meV_per_magnetic_atom": -343}, {"order": "spins opposed in all of the V–V pairs at 2.92 Å, 2/3 at 3.52 Å, 1/3 at 4.57 Å and 2/3 at 6.09 Å", "energy_meV_per_magnetic_atom": -341}, {"order": "spins opposed in half of the V–V pairs at 2.92 Å, 2/3 at 3.52 Å, half at 4.57 Å and 2/3 at 6.09 Å", "energy_meV_per_magnetic_atom": -252}, {"order": "spins opposed in all of the V–V pairs at 2.92 Å, none at 3.52 Å, all at 4.57 Å and none at 6.09 Å", "energy_meV_per_magnetic_atom": -180}, {"order": "parallel spins", "energy_meV_per_magnetic_atom": 0}]}, "ground_state": {"method": "r²SCAN", "program": "dft", "energy_above_hull_meV_per_atom": 0}, "notes_on_the_results": {"notes": ["By their coarse meshes of k-points, the list's energies can be several meV off.", "Spins are opposed in all of the V–V pairs at 2.92 Å and in 2/3 at 3.52 Å.", "This is the lowest state found from 22 collinear starts. The list's distances and energies, per V, are from rougher runs with fewer k-points, on one structure close to the final one. With the two compared states relaxed and with the full k-points, this state lies 354 meV per V below parallel spins. The list leaves out further states, from −140 up. In the list, the state at 0 is a metal.", "By our own fit to the orders' energies, the couplings compete. So a non-collinear order, which this search leaves out, may be lower on the undistorted crystal, although this order's distortion can make up for that.", "Parallel spins gain 269 meV per V over the state without moments, to which they first led, when they are relaxed from the opposed order's symmetrised structure and larger moments. The comparison of the orders is with that state.", "In its magnetic order, a distortion strains the crystal by up to 1.0% and shifts atoms by up to 0.09 Å, which is averaged out in the structure that is given.", "Without a U, the gap in r²SCAN of a compound with moments on an open d shell can be several times too narrow."]}}